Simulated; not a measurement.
{"formula": "MnCN2", "space_group": "R-3m", "property": "surface energy and band edges", "of": {"face": "(1 0 -1 4)", "termination": "N, with MnC at 0.77 Å beneath it as cut"}, "method": {"name": "r²SCAN on a slab, with HSE06 for the band edges that are marked so", "program": "dft", "known_error": "Magnets with a gap are untested, and on ten faces of other crystals ionisation energies were on average 0.8 eV too low in r²SCAN and 0.4 eV off in HSE06, and up to 1.7 and 1.1 too low."}, "notes": ["The slab was started in the crystal's magnetic order, and no other was tried at the face.", "The band edges are the crystal's own, and leave out the face's states in the gap.", "The moments are sizes, for each element's outermost atoms, however deep those lie. Each is within a sphere whose radius is about 0.4 of its atom's shortest bond, so a change in that bond at the face changes the value by that alone.", "The cut breaks 19.7 Mn–N (2.24 Å) bonds per nm², for the two new faces together.", "The slab's atoms weren't shaken in DFT, so any distortion that orders the orbitals at the face may have been missed. In our tests with a U on six faces whose ions have a choice of orbitals, shaking lowered two surface energies, by 12 and 23%.", "The slab is bare and stoichiometric. A learned potential (PET-OMat) chose its cut and starting positions, from which r²SCAN relaxed it, with its middle held. A reconstruction may have been missed.", "The remaining notes are on the crystal's structure and ground state.", "A real form can lie above another if it is made at high pressure or temperature. DFT can also misrank two forms, as r²SCAN puts rutile above anatase, and hcp Co above bcc.", "r²SCAN can choose the wrong magnetic order, or give one to a crystal that really has none."], "caution": "The crystal's structure or ground state is in some doubt; see the notes after the results.", "values": {"surface_energy_J_per_m2": 0.86, "ionisation_energy_eV": 5.17, "electron_affinity_eV": 3.25, "ionisation_energy_hse06_eV": 5.77, "electron_affinity_hse06_eV": 2.44, "gap_at_face_eV": 1.82, "filled_surface_states_above_valence_top_eV": 0.1, "tensile_surface_stress_averaged_over_directions_N_per_m": -0.6, "outer_atoms_move_out_from_slab_middle_A": {"N": -0.39}, "moment_within_spheres_of_topmost_atoms_μB": {"Mn": 3.8}, "their_moment_within_spheres_in_the_crystal_μB": {"Mn": 4.19}}, "structure": {"cell": {"a": 3.325, "c": 14.279}, "sites": [["Mn", "3a", 0, 0, 0], ["C", "3b", 0, 0, 0.5], ["N", "6c", 0, 0, 0.4139]], "relaxed_in": "r²SCAN", "starting_structure": "a measured one from the Crystallography Open Database", "slab": {"atoms": 64, "thickness_A": 17.9, "surface_cell": {"a": 3.32, "b": 12.23, "gamma": 90.0}}}, "ground_state": {"method": "r²SCAN", "program": "dft", "energy_above_hull_meV_per_atom": 6, "magnetic_order": "antiferromagnetic"}, "notes_on_the_results": {"notes": ["The remaining notes are on the crystal's structure and ground state.", "The crystal lies 6 meV per atom above another structure of this formula, one from our own calculations in space group P6_3/mmc.", "Without a U, the gap in r²SCAN of a compound with moments on an open d shell can be several times too narrow."]}, "run_times": {"this_property": ["The learned potential PET-OMat, first guess at the structure, which DFT may not use (8 atoms): 15 s on 4 vCPUs (AMD EPYC).", "The learned potential PET-OMat, screening and relaxations of candidate slabs, 3 runs (at most 96 atoms): from 48 s (1 face) to 7.1 min (13 faces) on 16 vCPUs, summing to 9.3 min.", "r²SCAN relaxation in a fixed cell, 6 runs (spin-polarised, cell with vacuum): from 18 s (56 atoms, 6 k-points, 4 steps) to 38 s (64 atoms, 10 k-points, 4 steps) on 16 vCPUs (AMD EPYC), summing to 2.5 min.", "r²SCAN single point, 7 runs (spin-polarised, cell with vacuum): from 11 s (32 atoms, 14 k-points) to 53 s (88 atoms, 12 k-points) on 16 vCPUs (AMD EPYC), summing to 2.7 min.", "r²SCAN single point, 5 runs (spin-polarised): from 9 s (8 atoms, 126 k-points) to 25 s (40 atoms, 4 k-points, cell with vacuum) on 4 vCPUs (AMD EPYC), summing to 83 s.", "r²SCAN single point with band energies, 3 runs (spin-polarised, cell with vacuum): from 43 s (48 atoms, 14 k-points, bands at 23 k-points) to 96 s (88 atoms, 12 k-points, bands at 22 k-points) on 16 vCPUs (AMD EPYC), summing to 3.3 min.", "r²SCAN single point with band energies (8 atoms, 100 k-points, bands at 1 k-point, spin-polarised): 5 s on 4 vCPUs (AMD EPYC).", "HSE06 single point with band energies (8 atoms, 100 k-points, bands at 5 k-points, spin-polarised): 10 s on 16 vCPUs (AMD EPYC).", "HSE06 single point, 3 runs (spin-polarised, cell with vacuum): from 78 s (32 atoms, 8 k-points) to 3.2 min (56 atoms, 6 k-points) on 16 vCPUs (AMD EPYC), summing to 6.0 min.", "Together these used 6.5 vCPU-hours.", "These runs were for 3 cuts of its faces together."]}}